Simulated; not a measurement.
{"formula": "C22H20N2O3", "space_group": "P1", "property": "spin–orbit splittings at the band edges", "method": {"name": "r²SCAN with spin–orbit coupling", "program": "dft", "known_error": "In our tests on 11 semiconductors with no atom heavier than tellurium, r²SCAN's split-off energies were typically 5% under the measured ones (in Carrier and Wei, arXiv:cond-mat/0403409), while its gaps are usually too narrow, and its spin splittings have had only one test against measurement (Sakano et al., arXiv:1205.3005)."}, "notes": ["The bands, and so the gap, were made self-consistent with spin–orbit coupling, with no atom moved.", "Coordinates of k are in the reciprocal axes of the conventional cell.", "The remaining notes are on the crystal's structure and ground state.", "In a crystal of molecules, the gap in r²SCAN+rVV10 was typically 35 to 45% narrower than by G₀W₀ in our tests."], "structure": {"cell": {"a": 7.235, "b": 7.918, "c": 8.866, "alpha": 65.4, "beta": 71.75, "gamma": 81.04}, "sites": [["C", "1a", 0, 0, 0], ["C", "1a", 0.0124, 0.6313, 0.6363], ["C", "1a", 0.0943, 0.1549, 0.3803], ["C", "1a", 0.1451, 0.4855, 0.2303], ["C", "1a", 0.1785, 0.1107, 0.8876], ["C", "1a", 0.2091, 0.3079, 0.3196], ["C", "1a", 0.2414, 0.2355, 0.9335], ["C", "1a", 0.2836, 0.0886, 0.7353], ["C", "1a", 0.4069, 0.3376, 0.8281], ["C", "1a", 0.4513, 0.1877, 0.6324], ["C", "1a", 0.513, 0.3135, 0.6774], ["C", "1a", 0.6426, 0.7407, 0.7868], ["C", "1a", 0.6641, 0.9335, 0.0141], ["C", "1a", 0.6814, 0.7246, 0.6296], ["C", "1a", 0.7384, 0.7336, 0.0371], ["C", "1a", 0.7892, 0.7077, 0.8681], ["C", "1a", 0.827, 0.0705, 0.9237], ["C", "1a", 0.848, 0.3597, 0.2559], ["C", "1a", 0.8672, 0.6709, 0.5533], ["C", "1a", 0.9138, 0.183, 0.3479], ["C", "1a", 0.9625, 0.5135, 0.1981], ["C", "1a", 0.9742, 0.6511, 0.7922], ["H", "1a", 0.0894, 0.6223, 0.8541], ["H", "1a", 0.1566, 0.5862, 0.5793], ["H", "1a", 0.146, 0.0158, 0.4475], ["H", "1a", 0.1609, 0.2526, 0.0519], ["H", "1a", 0.2339, 0.6038, 0.1865], ["H", "1a", 0.2357, -0.0088, 0.6993], ["H", "1a", 0.351, 0.289, 0.3416], ["H", "1a", 0.4544, 0.4342, 0.8654], ["H", "1a", 0.5351, 0.1645, 0.5176], ["H", "1a", 0.4963, 0.7795, 0.8466], ["H", "1a", 0.5513, 0.9746, 0.9465], ["H", "1a", 0.5662, 0.7527, 0.5673], ["H", "1a", 0.6444, 0.39, 0.5965], ["H", "1a", 0.6195, 0.6431, 0.1307], ["H", "1a", 0.7091, 0.3753, 0.2287], ["H", "1a", 0.7752, 0.2062, 0.9268], ["H", "1a", 0.824, 0.0652, 0.3914], ["H", "1a", 0.8747, 0.0877, 0.7882], ["H", "1a", 0.898, 0.6588, 0.4304], ["H", "1a", 0.9623, -0.0018, 0.1302], ["O", "1a", 0.0529, 0.8139, 0.0087], ["O", "1a", 0.4302, 0.8136, 0.2832], ["O", "1a", 0.5892, 0.0484, 0.2354], ["N", "1a", 0.5531, 0.9316, 0.1931], ["N", "1a", 0.8935, 0.6953, 0.1202]], "relaxed_in": "r²SCAN+rVV10", "starting_structure": "a measured one from the Crystallography Open Database"}, "values": {"r²SCAN_gap_without_the_coupling_eV": 2.06, "r²SCAN_gap_with_the_coupling_eV": 2.06, "valence_top_at": "near k = (0.17, 0.08, 0.5)", "conduction_bottom_at": "zone-boundary point k = (0.5, 0.5, 0)", "valence_spin_splitting_meV": 0, "valence_spin_splitting_coefficient_α_eV_Å": "under 0.05", "conduction_spin_splitting_meV": 0, "conduction_spin_splitting_coefficient_α_eV_Å": "under 0.05"}, "ground_state": {"method": "r²SCAN+rVV10", "program": "dft", "energy_above_hull_meV_per_atom": 289, "magnetic_order": "none"}, "notes_on_the_results": {"notes": ["Without the coupling, neither edge is a threefold level that lies clear of the other bands, so no split-off energy is given.", "Spins at the valence edge: the band's two branches lie within 1 meV of each other. Near the zone-boundary point k = (0, 0, 0.5) they have no splitting that is linear in k, or one with a coefficient under 0.05 eV Å.", "Spins at the conduction edge: the band's two branches lie within 1 meV of each other. Near the zone-boundary point k = (0.5, 0.5, 0) they have no splitting that is linear in k, or one with a coefficient under 0.05 eV Å."]}, "run_times": {"this_property": ["r²SCAN single point, 2 runs (47 atoms): 10 s (36 k-points) and 33 s (100 k-points) on 16 vCPUs (AMD EPYC).", "r²SCAN single point with band energies, 2 runs (47 atoms, 36 k-points): 12 s (bands at 30 k-points) and 39 s (bands at 125 k-points) on 16 vCPUs (AMD EPYC).", "r²SCAN+SOC single point with band energies (47 atoms, 36 k-points, with a search for the band edges over many further k-points): 64 s on 16 vCPUs (AMD EPYC).", "Together these used 42 vCPU-minutes."]}}